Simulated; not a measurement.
{"property": "formation energy and charge levels of a defect in a 2D semiconductor or insulator", "host": "monolayer MoS₂ (2H)", "formula": "MoS2", "defect": "the atoms of NH on a site of S", "symbol": "NH_S", "series": ["Groups on a site of S, in monolayer MoS₂, with what is put in changing", "Monolayers with NH on the site of an anion, with the host changing", "NH_S in monolayer MoS₂, with the biaxial strain changing"], "method": "Plane-wave PAW DFT in our DFT code, on a free-standing monolayer that repeats only in its plane, with no symmetry and no vibrations. r²SCAN+rVV10 made 69 rough relaxations in a cell of 48 sites at one k-point, from different sites, remade bonds, random moves and net spins, and from the lowest neutral shapes among 120 relaxations in the learned potential PET-MAD and in another. r²SCAN+rVV10 relaxed the lowest few at each charge in the main cell of 108 sites at Γ, and HSE06, which has no dispersion here, relaxed the lowest few of those, and each charge's shape at the next. r²SCAN+rVV10 also tried HSE06's lowest. rev-vdW-DF2 relaxed only r²SCAN+rVV10's lowest, or failing that HSE06's. Each of these three functionals has its own lattice, which is held. Forces were brought under 0.025 eV/Å. The charges from −2 to +2 were tried. The screened hybrid is a single point on HSE06's structure. It is r²SCAN with a share of exact exchange that follows the sheet's calculated screening, from 6% at short range to 100% at long range. Spin–orbit coupling is only in the values that name it, which are single points with any moment along the normal. Each listed charge's lowest state in the main cell was tested by our DFT code's search for lower electronic states. A charged cell is corrected to a lone defect by our own form of the dielectric-slab correction (after Komsa and others, Phys. Rev. X 4, 031044), with r²SCAN+rVV10's static polarisabilities and the far atoms' potentials.", "lab_check_and_known_error": "This kind missed its lab check for levels, sites and ionisation energies, and passed it for the type of doping. The levels were measured by tunnelling in Mo and W dichalcogenides on substrates, while these sheets are free, and are themselves uncertain by 0.1 to 0.35 eV. With spin–orbit shifts added, HSE06's one-electron levels missed 21 measured depths by 0.30 eV on average (14% of the gap, against a mark of 10%), mostly by being shallower, and ordered 87% of clearly different pairs rightly. Its charge transition levels missed 12 by 0.29 eV (15%), the screened hybrid's by 0.27 (14%), and both ordered only 55% rightly. HSE06 had the measured type of doping in 24 of 26 cases, and the site, shape or spin in 10 of 14, some of them measured on thicker crystals, and two hosts' ionisation energies missed by 3% on average. Before doubtful measurements were set aside those were 25 of 29, 10 of 15 and, for three hosts, 6%. No formation energy was checked against a measurement. In r²SCAN+rVV10, and mostly in Mo and W dichalcogenides, a cell about twice as large moved formation energies and levels by 0.02 eV on average (under 1% of the mean energy or gap), though a shallow carrier's can move by 0.2. In that functional VASP repeated 49 formation energies to 0.02 eV on average (0.7% of their mean size), and 99 levels to under 0.01 eV (0.3% of the gap). In 59 cases from across this kind, a search with three times the starts found an HSE06 state that was over 0.1 eV lower (4% of a typical gap) at 10 of 195 charges, by up to 0.85 eV, though at none in a Mo or W dichalcogenide.", "definitions": "A defect counts as named while its guests stay near their sites and no other atom leaves its own by most of a bond. Other defects of the same atoms, such as swaps, weren't searched in full. Charge transition levels are thermodynamic, between the lowest shapes and spins found at each charge, and include the weakly screened energy of charging a sheet in vacuum. Of the band gaps, only the screened hybrid's and G₀W₀'s have that energy too, so a level just beyond another method's edge (a negative depth) can be inside a free sheet's gap. The screened hybrid's depths can be a few tenths of an eV too large, as its gap is mostly wider than G₀W₀'s and lacks spin–orbit coupling. A substrate or a dielectric would narrow the gap, and make donors and acceptors shallower. A carrier spreads over the cell if its mean weight on the outer half of the atoms is over 60% of that on all. A charge that is only such a carrier isn't counted, and a method that doesn't hold a charge has no value for its levels. A defect that is positive at mid-gap acts as a donor, and one that is negative as an acceptor, while a neutral one may still be a deep trap. There two charges are given where a level lies within 0.1 eV, and a neutral defect's spread carrier counts as given up. The screening length is 2π times the in-plane polarisability. One-electron levels are Kohn–Sham eigenvalues above that method's valence band, aligned by the far atoms with no charge correction. They're among the ten bands on either side of the last filled one, less those that spread over the cell. Without spin or spin–orbit coupling each holds two electrons. HSE06's solid reservoirs have r²SCAN+rVV10's cells, which are scaled to its own minimum unless they hold layers, chains or molecules. In a limit that is rich in one of the host's elements, the monolayer sets the other's, and no further compound is considered. A method in which the monolayer is unstable against its elements has no such limits. Heights count from the bent sheet, and nearest atoms are in Å from the defect's middle, with z along the normal. Moments are Hirshfeld's. A small v is a vacancy.", "notes": ["In r²SCAN+rVV10 the level to the charge +2 lies well inside the valence band, and isn't listed.", "At the charge +1, r²SCAN+rVV10 didn't hold a further hole at the defect.", "At the charge -1, r²SCAN+rVV10 didn't hold a further electron at the defect.", "At the charge -2, r²SCAN+rVV10 didn't hold a further electron at the defect."], "host_values": {"lattice_constants_Å": {"HSE06": [3.15], "r²SCAN+rVV10": [3.172], "rev-vdW-DF2": [3.17]}, "bonds_in_HSE06_Å": {"Mo–S": [2.39]}, "band_gap_eV": {"HSE06": 2.22, "screened hybrid": 2.75, "r²SCAN+rVV10": 1.77, "rev-vdW-DF2": 1.73, "r²SCAN+rVV10 with spin–orbit coupling": 1.73, "G₀W₀ from r²SCAN, on HSE06's structure": 2.49}, "valence_band_from_the_vacuum_eV": {"HSE06": -6.38, "screened hybrid": -6.66, "r²SCAN+rVV10": -6.16, "rev-vdW-DF2": -6.16, "r²SCAN+rVV10 with spin–orbit coupling": -6.12}, "static_screening_length_in_r²SCAN+rVV10_Å": 42.2, "formation_energy_eV_per_formula_unit": {"HSE06": -2.92, "r²SCAN+rVV10": -2.78, "rev-vdW-DF2": -2.68}}, "formation_energy_when_neutral_eV": {"from N₂ gas, H₂ gas and α-S": {"HSE06": 0.28, "r²SCAN+rVV10": 0.08, "rev-vdW-DF2": 0.14}, "on the two limits": "They are lower bounds, since a guest's own compounds with the host's elements may form first, which can raise them by several eV.", "Mo-rich, with N from N₂ gas and H from H₂ gas": {"HSE06": -1.18, "r²SCAN+rVV10": -1.31, "rev-vdW-DF2": -1.2}, "S-rich, with N from N₂ gas and H from H₂ gas": {"HSE06": 0.28, "r²SCAN+rVV10": 0.08, "rev-vdW-DF2": 0.14}}, "charge_with_the_Fermi_level_at_mid_gap": {"HSE06": "0", "screened hybrid": "0", "r²SCAN+rVV10": "0", "rev-vdW-DF2": "0"}, "charges_stable_within_the_gap": {"HSE06": [0], "screened hybrid": [0]}, "charge_transition_levels": [], "agreement_of_the_methods": "HSE06, r²SCAN+rVV10 and rev-vdW-DF2 agree on the sign of the formation energy from the elements, and span 0.20 eV, or 71% of the largest. HSE06, screened hybrid, r²SCAN+rVV10 and rev-vdW-DF2 agree on its charge at mid-gap.", "states": [{"charge": 0, "method": "HSE06", "net_spin_μB": 0, "structure": "One N lies 0.50 Å inwards from a site of S, with 1 H at 1.01 Å and 3 Mo at 2.08 Å. One H lies 0.51 Å outwards from a site of S, with 1 N at 1.01 Å.", "Bader_charges_e": ["N -1.27", "H +0.41"], "one_electron_levels_in_the_gap_eV": {"HSE06": [], "r²SCAN+rVV10 with spin–orbit coupling": []}, "nearest_atoms": ["N 0.00 0.00 1.00", "H 0.00 0.00 2.01", "Mo 0.00 -1.77 -0.09", "Mo -1.53 0.88 -0.09", "Mo 1.53 0.88 -0.09", "S 0.00 0.00 -1.70", "S 1.55 2.67 1.50", "S -1.54 2.67 1.50", "S 1.54 -2.68 1.50", "S 3.09 0.00 1.50", "S -3.09 0.00 1.50", "S -1.54 -2.67 1.50"]}], "lowest_neutral_shapes_of_the_search": [{"method": "r²SCAN+rVV10, roughly, in the small cell", "above_the_lowest_eV": 0.0, "net_spin_μB": 0, "structure": "One N lies 0.50 Å inwards from a site of S, with 1 H at 1.02 Å and 3 Mo at 2.09 Å. One H lies 0.52 Å outwards from a site of S, with 1 N at 1.02 Å."}, {"method": "r²SCAN+rVV10, roughly, in the small cell", "above_the_lowest_eV": 2.32, "net_spin_μB": 0, "structure": "One N lies 0.55 Å inwards from a site of S, with 3 Mo at 1.99, 2.01 and 2.03 Å. One H lies 1.27 Å beyond the sheet's outer plane of atoms, in line with a site of S along the normal, with 1 S at 1.36 Å."}, {"method": "r²SCAN+rVV10, roughly, in the small cell", "above_the_lowest_eV": 2.45, "net_spin_μB": 0, "structure": "One N lies 0.55 Å inwards from a site of S, with 3 Mo at 2.03 Å. One H lies 0.18 Å from the sheet's middle plane, in a hollow, with 3 Mo at 1.82 Å."}], "run_times": ["r²SCAN+rVV10 single point in our DFT code (48 atoms): 16 s on 4 vCPUs (AMD EPYC).", "r²SCAN+rVV10 rough relaxations of the search, up to eight in turn, in our DFT code, 16 runs (49 atoms): 32 to 621 s each on 4 vCPUs (AMD EPYC, Intel Xeon).", "relaxations with a learned potential, and not DFT (49 atoms): 12 s on one shared H100.", "relaxations with the learned potential PET-MAD, and not DFT (49 atoms): 86 s on 16 vCPUs (Intel Xeon).", "r²SCAN+rVV10 single point in our DFT code, 3 runs (108 to 109 atoms): 28 to 51 s each on 16 vCPUs (AMD EPYC).", "r²SCAN+rVV10 relaxation in our DFT code, 6 runs (109 atoms): 63 to 193 s each on 16 vCPUs (AMD EPYC, Intel Xeon).", "HSE06 single point in our DFT code (108 atoms): 13 s on one H200.", "HSE06 relaxation in our DFT code (109 atoms): 14 s on one H200.", "HSE06 search for a lower electronic state in our DFT code (109 atoms): 47 s on one H200.", "r²SCAN+rVV10 search for a lower electronic state in our DFT code (109 atoms): 345 s on 16 vCPUs (AMD EPYC).", "screened hybrid single point in our DFT code (108 atoms): 24 s on one H200.", "screened hybrid single point with a search for a lower electronic state in our DFT code (109 atoms): 1,377 s on 16 vCPUs (AMD EPYC).", "rev-vdW-DF2 single point in our DFT code (108 atoms): 30 s on 16 vCPUs (AMD EPYC).", "rev-vdW-DF2 relaxation with a search for a lower electronic state in our DFT code (109 atoms): 89 s on 16 vCPUs (AMD EPYC).", "r²SCAN+rVV10 spin–orbit single point in our DFT code (108 atoms): 11 s on one H200.", "r²SCAN+rVV10 spin–orbit single point with a search for a lower electronic state in our DFT code (109 atoms): 286 s on 32 vCPUs (Intel Xeon)."]}